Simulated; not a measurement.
{"formula": "In3GaO6", "space_group": "Ia-3", "property": "band gap", "method": {"name": "HSE06, without phonons or spin–orbit coupling, but for the values that name the coupling", "program": "dft", "known_error": "In our tests on 31 oxides and halides of Zn, Cd, Ga, In, Ge, Sn or Sb, HSE06's gap was nearly always narrower than the measured one, by 0.55 eV on average."}, "notes": ["HSE06's band edges were sought on its k-mesh, at points where the ground state's bands lie at or near their edges, and where its own levels pointed to a narrower gap. So a place that symmetry doesn't fix is usually taken from those bands, and is only rough.", "Coordinates of k are in the reciprocal axes of the conventional cell."], "caution": "The crystal's structure or ground state is in some doubt; see the notes after the results.", "structure": {"cell": {"a": 9.935}, "sites": [["In", "24d", 0.2864, 0, 0.25], ["Ga", "8a", 0, 0, 0], ["O", "48e", 0.0868, 0.1331, 0.6291]], "relaxed_in": "r²SCAN", "starting_structure": "an ordered model of a disordered alloy, made by putting other elements into a structure from the Materials Project or the Crystallography Open Database and relaxing it with the learned potential PET-OMat"}, "values": {"band_gap_eV": 2.75, "gap_type": "indirect", "valence_top_at": "near k = (0.31, 0, 0)", "conduction_bottom_at": "Γ", "least_direct_gap_eV": 2.83, "least_direct_gap_at": "Γ", "band_gap_with_spin_orbit_eV": 2.75}, "ground_state": {"method": "r²SCAN", "program": "dft", "energy_above_hull_meV_per_atom": 39, "band_gap_eV": 1.78, "magnetic_order": "none"}, "notes_on_the_results": {"notes": ["At their nearest, the two edges' k-points lie 0.20 Å⁻¹ apart.", "Spin–orbit coupling doesn't change the gap in r²SCAN on this structure, and so is taken not to change HSE06's.", "The remaining notes are on the crystal's structure and ground state.", "Another structure of this formula, one from Alexandria in space group R-3, lies 19 meV per atom below the crystal."]}, "run_times": {"this_property": ["HSE06 single point with band energies (40 atoms, 3×3×3 k-mesh, bands at 4 k-points): 71 s on 16 vCPUs (AMD EPYC).", "r²SCAN+SOC single point with band energies (40 atoms, 3×3×3 k-mesh, with a search for the band edges over many further k-points): 19 s on 16 vCPUs (AMD EPYC).", "Together these used 24 vCPU-minutes.", "Of these, the runs added for a study of the band edges with spin–orbit coupling (methods run: r²SCAN+SOC) used 5.1 vCPU-minutes.", "A calculation may also rest on runs that weren't added for it."]}}